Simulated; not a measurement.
{"formula": "Cs2HgI2F2", "space_group": "I4/mmm", "property": "electric field gradients and quadrupole couplings", "method": {"name": "r²SCAN+rVV10", "program": "dft", "known_error": "These runs use's own PAW data, which differ from the ground state's."}, "notes": ["The gradients are for atoms at rest. Vzz is the tensor's principal value of largest size. A coupling is the size of eQVzz/h, for the isotope's tabulated quadrupole moment Q (Stone, IAEA, INDC(NDS)-0833, 2021).", "Spin–orbit coupling is left out, which can move the gradients at and beside Hg and I. In our tests it moved some heavy elements' by next to nothing, and Bi's in Bi₂Se₃ by over half.", "We haven't compared a gradient at Hg with measurement, so the known error doesn't cover it.", "The remaining notes are on the crystal's structure and ground state.", "The gap of a halide in r²SCAN+rVV10 is typically 25 to 35% too narrow, by our tests.", "With spin–orbit coupling a gap in r²SCAN+rVV10 is usually too narrow, so it needn't be nearer the real one than the gap without."], "caution": "The crystal's structure or ground state is in some doubt; see the notes after the results.", "values": {"sites": {"Cs": {"Vzz_1e21_V_per_m2": 6.79, "asymmetry": 0.0, "isotope": "133Cs", "quadrupole_coupling_size_MHz": 0.563, "highest_NQR_line_MHz": 0.121}, "Hg": {"Vzz_1e21_V_per_m2": -26.9, "asymmetry": 0.0, "Vzz_axis": "along c (towards a neighbouring I)", "isotope": "201Hg", "quadrupole_coupling_size_MHz": 252, "highest_NQR_line_MHz": 126}, "I": {"Vzz_1e21_V_per_m2": 55.4, "asymmetry": 0.0, "isotope": "127I", "quadrupole_coupling_size_MHz": 922, "highest_NQR_line_MHz": 277}, "F": {"Vzz_1e21_V_per_m2": 6.76, "asymmetry": 0.23}}}, "structure": {"cell": {"a": 5.104, "c": 16.925}, "sites": [["Cs", "4e", 0, 0, 0.3941], ["Hg", "2a", 0, 0, 0], ["I", "4e", 0, 0, 0.1632], ["F", "4c", 0, 0.5, 0]], "relaxed_in": "r²SCAN+rVV10", "starting_structure": "a calculated one from the Alexandria database"}, "ground_state": {"method": "r²SCAN+rVV10", "program": "dft", "energy_above_hull_meV_per_atom": 19, "magnetic_order": "none"}, "notes_on_the_results": {"notes": ["The remaining notes are on the crystal's structure and ground state.", "The crystal lies 19 meV per atom above another structure of this formula, one from our own calculations in space group P2_1/m."]}, "run_times": {"this_property": ["r²SCAN+rVV10 single point with electric field gradients (7 atoms, 200 k-points): 8 s on 4 vCPUs (Intel Xeon)."]}}